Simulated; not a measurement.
{"formula": "NbRhP", "space_group": "Pnma", "property": "optical response and colour of a metal", "method": {"name": "r²SCAN", "program": "dft", "known_error": "In our tests on 21 metals, its reflectance near 633 nm missed the measured one by 4 percentage points in the median, but by 19 to 28 in copper, TiN and AuAl₂, and in an earlier test by 38 in VN."}, "notes": ["The spectrum is that of independent particles, without local fields or spin–orbit coupling. The free electrons' damping isn't calculated, but taken as 0.1 eV. The transitions between bands are smeared by 0.1 eV, and their lifetimes, which would smooth peaks and dips, are left out.", "A reflectance is a flat surface's at normal incidence, and the colour is that of its mirror reflection in daylight. They and ε are means over polarisations. The film is free-standing and has that mean ε, and the sunlight is AM1.5G. The sphere is far smaller than the wavelength, and a value for a range is a mean over photon energy.", "The lowest plasmon is taken as the first energy at which ε₁ rises through zero with an ε₂ under 2, or under 5 if that zero is sharp. The strongest peak of energy loss can lie far higher. Over 8 eV ε₁ often grazes zero, so the plasmon can be many eV wide, and another zero could have counted. Its energy hasn't been tested against measurement."], "values": {"unscreened_plasma_energy_of_free_electrons_eV": 3.05, "least_unscreened_plasma_energy_over_polarisations_eV": 2.83, "polarisation_of_plasmon_and_onset": "along b", "lowest_plasmon_eV": 22.14, "interband_onset_eV": null, "reflectance_percent": {"450 nm": 51, "550 nm": 52, "633 nm": 54, "650 nm": 55}, "permittivity_at_633_nm": {"ε1": 8.5, "ε2": 26}, "interband_ε2": {"0.5 eV": 42, "0.75 eV": 29, "1 eV": 24, "1.25 eV": 23, "1.5 eV": 25, "2 eV": 25, "3 eV": 20, "5 eV": 11}, "colour_CIELAB": {"L*": 77, "a*": 1, "b*": 1, "C*": 2}, "sunlight_absorbed_by_an_opaque_piece_percent": 46, "daylight_through_a_10_nm_film_percent": 18, "width_of_hyperbolic_range_eV": 0.0, "absorption_of_a_small_sphere_in_water_um2_per_um3": {"400 to 700 nm": 10, "700 to 1350 nm": 4.0}, "mean_interband_ε2_from_800_to_2500_nm": 27}, "structure": {"cell": {"a": 6.351, "b": 3.744, "c": 7.155}, "sites": [["Nb", "4c", 0.0303, 0.25, 0.1666], ["Rh", "4c", 0.1482, 0.25, 0.5612], ["P", "4c", 0.2653, 0.25, 0.8741]], "relaxed_in": "r²SCAN", "starting_structure": "a calculated one from the Materials Project"}, "ground_state": {"method": "r²SCAN", "program": "dft", "energy_above_hull_meV_per_atom": 0, "magnetic_order": "none"}, "notes_on_the_results": {"notes": ["The DFT code found the electrons' ground state again for the spectrum, with its own PAW datasets, at the structure that an earlier build had relaxed. The spectrum's ε₁ includes, at each photon energy, the part from the empty bands above those that are summed, and from the atoms' cores where their datasets allow that.", "The free electrons' plasma energy is 3.05 eV (2.8 along a, 3.3 along b and 3.0 along c). The plasmon is given for light polarised along b, where the crystal conducts best. That polarisation's ε₁ first rises through zero at 0.88 eV, but with an ε₂ of 30 that is too damped to count as a plasmon. The lowest zero that is sharp, or has little loss, is the plasmon at 22.14 eV.", "For light polarised along b, the ε₂ of the transitions between bands is already over 1 at 0.3 eV, the lowest energy that is looked at, so no onset is given. A clear window, in which it stays under 1 just above the plasmon, is looked for only where the plasmon lies under 5 eV.", "At 633 nm, by axis, ε is 7.7 + 20i along a, 1.1 + 21i along b and 17 + 38i along c. Depending on the polarisation, it reflects 49% along a, 53% along b and 60% along c, a contrast of 10 points by the unrounded values.", "The absorption of a small sphere of it in water has no strong, clear peak between 0.5 and 5 eV, but rises to 46 μm² per μm³ by 5 eV. The sphere's plasmon needs ε₁ near −3.5 and a small ε₂.", "From 2.97 eV to 6.76 eV, ε₁ is negative for one polarisation and positive for another, and that is the widest of several such stretches. But to count as hyperbolic it has to be larger in size than ε₂ in both, and no such range is 0.05 eV wide. Within that stretch it comes nearest at 3.92 eV, where ε is 0.54 + 16i along a, 3.0 + 12i along b and −4.2 + 16i along c."]}, "run_times": {"this_property": ["r²SCAN single point with independent-particle optics (12 atoms, 360 k-points, 95 empty bands, k·p interpolation between 180 of the k-points): 1.9 min on 16 vCPUs (Intel Xeon)."]}}